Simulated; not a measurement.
{"formula": "KAsS3", "space_group": "P2_1", "property": "electric field gradients and quadrupole couplings", "method": {"name": "r²SCAN+rVV10", "program": "dft", "known_error": "In our tests on 74 crystals, 83 quadrupole couplings of various elements lay typically 10% from the measured ones, and within 25% four times in five, though small ones can be far off."}, "notes": ["The gradients are for atoms at rest. Vzz is the tensor's principal value of largest size. A coupling is the size of eQVzz/h, for the isotope's tabulated quadrupole moment Q (Stone, IAEA, INDC(NDS)-0833, 2021). A site's number counts its element's sites in the structure's order.", "The remaining notes are on the crystal's structure and ground state.", "The gap in r²SCAN+rVV10 is typically 20 to 30% too narrow, by our tests."], "caution": "Some of these results are doubtful; see the notes after them.", "values": {"sites": {"K": {"Vzz_1e21_V_per_m2": 0.52, "asymmetry": 0.8, "isotope": "39K", "quadrupole_coupling_size_MHz": 0.758, "highest_NQR_line_MHz": 0.417}, "As": {"Vzz_1e21_V_per_m2": -22.7, "asymmetry": 0.33, "Vzz_axis": "at 38° to its shortest bond (to S)", "isotope": "75As", "quadrupole_coupling_size_MHz": 171, "highest_NQR_line_MHz": 86.9}, "S1": {"Vzz_1e21_V_per_m2": -20.7, "asymmetry": 0.92, "isotope": "33S", "quadrupole_coupling_size_MHz": 34.7, "highest_NQR_line_MHz": 19.7}, "S2": {"Vzz_1e21_V_per_m2": -22.1, "asymmetry": 0.96, "isotope": "33S", "quadrupole_coupling_size_MHz": 37.0, "highest_NQR_line_MHz": 21.1}, "S3": {"Vzz_1e21_V_per_m2": 17.6, "asymmetry": 0.12, "isotope": "33S", "quadrupole_coupling_size_MHz": 29.5, "highest_NQR_line_MHz": 14.8}}}, "structure": {"cell": {"a": 4.606, "b": 7.442, "c": 7.674, "beta": 98.87}, "sites": [["K", "2a", 0.0523, 0, 0.1839], ["As", "2a", 0.2751, 1.0218, 0.7556], ["S", "2a", 0.0974, 0.3729, 0.4314], ["S", "2a", 0.4102, 0.5684, 0.4565], ["S", "2a", 0.4836, 0.8117, 0.9199]], "relaxed_in": "r²SCAN+rVV10", "starting_structure": "a calculated one from the Alexandria database"}, "ground_state": {"method": "r²SCAN+rVV10", "program": "dft", "energy_above_hull_meV_per_atom": 0, "magnetic_order": "none"}, "notes_on_the_results": {"notes": ["By Löwdin's projections, As's p orbital along the axis of Vzz holds 1.16 electrons, and the two across it 0.85 each on average. These counts move charge from anions to cations, so they compare only between sites with like neighbours, and to about 0.03 electron. In our tests such counts followed large changes of a gradient, but not always those of about 10%.", "Where the asymmetry is near 1, Vzz's sign and axis say little."]}, "run_times": {"this_property": ["r²SCAN+rVV10 single point with electric field gradients (10 atoms, 144 k-points): 32 s on 4 vCPUs (Intel Xeon).", "r²SCAN+rVV10 single point (10 atoms, 144 k-points): 27 s on 4 vCPUs (AMD EPYC).", "Together these used 3.9 vCPU-minutes."]}}